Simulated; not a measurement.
{"formula": "PrCu3Ru4O12", "space_group": "Im-3", "property": "band gap", "method": {"name": "HSE06, without phonons or spin–orbit coupling", "program": "our DFT code", "known_error": "In our tests HSE06 and r²SCAN disagreed on which magnets are half-metals, as on Co₂MnSi and Co₂FeSi, and we have no test of one spin's gap against measurement."}, "notes": ["HSE06 exaggerates a metal's splitting of the spins, and can make a half-metal of one that really has no such gap, or no moments.", "The calculation keeps the crystal's symmetry, so it could miss a gap that needs orbitals or charges to order, or atoms to pair.", "Spin–orbit coupling, which is left out, can open a gap in a partly filled 4d or 5d shell.", "An atomic sphere holds only a third to three quarters of a 4d or 5d ion's spin.", "The remaining notes are on the crystal's structure and ground state.", "Pr is calculated as trivalent, with its 4f electrons held in the core, so their moment and levels are left out. Its PAW file is pslibrary's, regenerated with an added f projector that was set by agreement with VASP.", "r²SCAN binds monovalent Cu in oxides too weakly against divalent Cu and the metal, by about 0.1 eV for each Cu atom in our test against measurement. So it makes Cu₂O unstable against CuO and Cu, though the real one is stable.", "Without a U, r²SCAN can turn an insulating oxide or halide with moments into a metal.", "r²SCAN can give a metal moments that are too large, or that the real one lacks, and can choose the wrong order."], "caution": "Some of these results are doubtful; see the notes after them.", "structure": {"cell": {"a": 7.463}, "sites": [["Pr", "2a", 0, 0, 0], ["Cu", "6b", 0, 0.5, 0.5], ["Ru", "8c", 0.25, 0.25, 0.25], ["O", "24g", 0, 0.1717, 0.3071]], "relaxed_in": "r²SCAN", "starting_structure": "a calculated one from the Materials Project"}, "values": {"band_gap_eV": 0.0, "gap_of_one_spin_eV": 2.71, "sizes_of_the_largest_moments_within_atomic_spheres_μB": {"Ru": 1.08, "Cu": 0.68}}, "ground_state": {"method": "r²SCAN", "program": "our DFT code", "energy_above_hull_meV_per_atom": 11, "band_gap_eV": 0.0, "magnetic_order_without_4f_moments": "ferrimagnetic"}, "notes_on_the_results": {"notes": ["It is a half-metal in HSE06: the majority spin has a gap of 2.71 eV, with the Fermi level about 0.8 eV above the gap's lower edge.", "HSE06's state is the lower of two that were found with the d or f orbitals filled differently, by 31 meV per atom.", "In r²SCAN it is a half-metal too.", "The remaining notes are on the crystal's structure and ground state.", "The ground state leaves out spin–orbit coupling, which is strong on Ru, and can change or remove the moments, and with them the order and any gap."]}, "run_times": {"this_property": ["Our DFT code, HSE06 single point with band energies (20 atoms, 5×5×5 k-mesh, bands at 6 k-points, spin-polarised): 9.2 min on 16 vCPUs (AMD EPYC).", "Our DFT code, HSE06 single point with band energies (20 atoms, 5×5×5 k-mesh, bands at 6 k-points, spin-polarised): 8.8 min on 32 vCPUs (AMD EPYC).", "Our DFT code, PBEsol+U single point, 6 runs (20 atoms, 3×3×3 k-mesh, spin-polarised): 13 s to 2.4 min each on 4 vCPUs (AMD EPYC), summing to 6.0 min.", "Our DFT code, PBEsol+U search for the lowest filling of the orbitals (20 atoms, 3×3×3 k-mesh, spin-polarised, light settings): 4.7 min on 4 vCPUs (AMD EPYC).", "Together these used 7.9 vCPU-hours."]}}